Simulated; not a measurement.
{"title": "Infrared bands before and after a step. SiH₄(g) → SiH₃* + H*, at an atom of a step's edge and the lower terrace's nearest (bare Si and bare C) on otherwise H-covered 4H-SiC(000-1) with bilayer steps", "sort": "dissociative adsorption", "process": "epitaxy on 4H-SiC from the vapour, or its doping, pretreatment or contamination", "equation": "SiH₄(g) → SiH₃* + H*", "surface": "H-covered 4H-SiC(000-1) with bilayer steps: the face that ends in C, with a strip of the top bilayer, four zigzag chains wide, that runs along ⟨11-20⟩ and repeats every eight. The slab is two atomic layers thinner between the strips. The site is at the edge that ends in atoms with one dangling bond each. At the other edge, a top atom of Si is bonded to the lower terrace, and one of C bears two H. The terraces are far narrower than an off-axis wafer's, and only one of the polytype's two sorts of bilayer is on top. Each dangling bond bears H, except at the reacting site. The site is an atom of a step's edge and the lower terrace's nearest (Si and C), which are bare. What it costs to uncover a site isn't counted. In the equation, * marks a group on the surface.", "molecules": ["silane"], "series": [{"series": "dissociative adsorption, as the face changes (reaction: SiH₄(g) → SiH₃* + H*; crystal: 4H-SiC; cover of the other sites: H; site: an atom of a step's edge and the lower terrace's nearest)", "what_changes": "the face", "here": "(000-1) with bilayer steps, at an atom of a step's edge and the lower terrace's nearest (bare Si and bare C)"}, {"series": "dissociative adsorption, as the site changes (reaction: SiH₄(g) → SiH₃* + H*; crystal: 4H-SiC; face: (000-1) with bilayer steps; cover of the other sites: H)", "what_changes": "the site", "here": "at an atom of a step's edge and the lower terrace's nearest (bare Si and bare C)"}, {"series": "dissociative adsorption, as the reaction changes (crystal: 4H-SiC; face: (000-1) with bilayer steps; cover of the other sites: H; at an atom of a step's edge and the lower terrace's nearest (bare Si and bare C))", "what_changes": "the reaction", "here": "SiH₄(g) → SiH₃* + H*"}], "method": {"structures": "The slab has 6 atomic layers, and was built at the bulk's r²SCAN+rVV10 lattice constants. Its lowest two layers are held, as is the underside's ending of H. The top's reconstruction and cover were chosen, and weren't tested against others. A learned potential (or in a few steps a rule) proposed the step's product, and r²SCAN+rVV10 in our DFT code relaxed it and the surface before the step. Lower forms may exist. The periodic cell is 12.30 by 21.30 Å at 90°, with about 10 Å of vacuum along z. For this record each method relaxed all but the 96 held atoms again, in that same cell, by our quasi-Newton optimiser on VASP's forces, to 0.015 eV/Å unless a doubt says otherwise.", "dft": "Plane-wave PAW DFT in VASP 6.6.1, with a cutoff of 520 eV, the single k-point (0.25, 0.25), Gaussian smearing of 0.02 eV, a dipole correction, and no spin unless a note says so. A value is r²SCAN+rVV10's unless it names another method.", "vibrations": "Each method's force constants are from central differences of its forces, at ±0.03 Å, or ±0.015 Å for an H on C, N, O, F or another H. Only the atoms whose positions are listed move: the added and the reacting groups, some other groups whose bond to H the step stretches, shortens or turns, and some of the atoms that hold them. The others are held in place, and atoms that a translation of the slab relates share their constants.", "bands": "A band gathers nearby modes with one assignment, and gives their summed intensity and their mean wavenumber, weighted by the intensities of r²SCAN+rVV10's modes. Another method's modes, and those with every moving H replaced by D, are matched by overlap, and left out where that is poor. Modes under 300 cm⁻¹ aren't given, nor the slab's own, nor most that are dark because like groups move out of phase. A band's coupling is the kinetic energy that the held neighbours would have as free masses, as a share of its own. It's stated from 4%, where the band is less sure, and the band is left out from 8%, or from 30% for a ligand's own motion. Some that are given still lie among the slab's own phonons, and would mix with them.", "assignments": "Our code makes the assignments, by each bond's share of the potential energy and the bends' kinetic energies. Shares are rough for bends, and for bonds in a ring or a bridge, so a name with a share under half is unsure too. “On” lists a group's bonded neighbours, and a dash says nothing of a bond's order. Symmetric and antisymmetric compare a bridge's bonds to like atoms, and otherwise the like bonds of the atom that is named first. A force constant is the Cartesian one between the bond's two atoms, along the bond, and not a valence one.", "intensities": "An intensity is the usual double-harmonic one, per mole of cells, for only the named directions of the field. The normal one is from the slope of the whole cell's dipole, so it includes the slab's screening, and is that for a field in the vacuum. That slope is found from the forces in fields of ±0.1 V/Å. The in-plane one sums both directions, from PBEsol's Born charges by perturbation theory, with no dipole correction. These are rough on so few k-points, and what their sum misses zero by is taken off the slab's own heavy atoms. ", "anharmonicity": "“With anharmonicity” is an estimate for stretches of H, which takes each bond as a Morse oscillator whose exponent is from DFT's forces at ±0.06 Å, with one exponent for all of a carbon's H. It's rough for hydrogen-bonded groups."}, "known_errors": ["Against 31 measured bands of groups on semiconductors, r²SCAN+rVV10's wavenumbers (with anharmonicity for stretches of H, and otherwise harmonic) are a median 0.6% off, or 12 cm⁻¹, with 12 too high. 30 are within 6%, and the worst is 7% off. Of 23 differences of 20 cm⁻¹ or more between like bands, 23 have the right sign, and their median error is 30%. That passed our marks, which were a median of 2.5%, nine in ten within 6%, four signs in five, and differences to 50%.", "Intensities weren't checked on surfaces. In 21 measured bands of 8 small gases, r²SCAN+rVV10's are a median 18% off, and lie between 0.7 and 1.6 times the measured ones, which are themselves unsure by 10 to 20%.", "On 10 structures, letting one more shell of atoms move moved the bands above 1200 cm⁻¹ by a median of under 0.1% (at most 0.9%), and moved or split the lower ones by a median 0.7% (at most 7.4%). The former's intensities of over 10 km/mol changed by a median of under 1% (at most 87%).", "On 10 structures, a cutoff of 800 eV with finer grids (or on a metal a finer k-mesh and semicore shells) moved the bands above 1200 cm⁻¹ by a median 0.4% (at most 0.9%), and moved or split the lower ones by a median 0.2% (at most 2.1%). The former's intensities of over 10 km/mol changed by a median 3% (at most 25%).", "Wavenumbers are unscaled, and are for this one structure at rest, with its periodic images moving in phase. Overtones, Fermi resonances, line widths, temperature, other conformers and sites, and coupling to groups that are held are all left out."], "after_the_step": {"moving_atoms": "Si₂CH₄", "modes_given": "9 of 21", "bands": [{"assignment": "C–H stretch of CH on three Si", "at": "C42", "modes": 1, "harmonic_per_cm": {"r²SCAN+rVV10": 3019, "rev-vdW-DF2": 2934, "PBEsol": 2929}, "with_anharmonicity_per_cm": 2889, "harmonic_with_D_per_cm": 2214, "normal_intensity_km_per_mol": {"r²SCAN+rVV10": 0.0, "rev-vdW-DF2": 0.0, "PBEsol": 0.3}, "bond_Å": {"r²SCAN+rVV10": 1.1, "rev-vdW-DF2": 1.108, "PBEsol": 1.111}, "force_constant_eV_per_Å2": 29.2}, {"assignment": "antisymmetric Si–H stretch of SiH₃ on Si", "at": "Si231", "modes": 1, "harmonic_per_cm": {"r²SCAN+rVV10": 2199, "rev-vdW-DF2": 2130, "PBEsol": 2131}, "with_anharmonicity_per_cm": 2121, "harmonic_with_D_per_cm": 1588, "normal_intensity_km_per_mol": {"r²SCAN+rVV10": 0.0, "rev-vdW-DF2": 0.0, "PBEsol": 0.0}, "bond_Å": {"r²SCAN+rVV10": 1.487, "rev-vdW-DF2": 1.498, "PBEsol": 1.502}, "force_constant_eV_per_Å2": 16.4}, {"assignment": "Si–H stretch of SiH₃ on Si", "at": "Si231", "modes": 1, "harmonic_per_cm": {"r²SCAN+rVV10": 2196, "rev-vdW-DF2": 2126, "PBEsol": 2125}, "with_anharmonicity_per_cm": 2119, "harmonic_with_D_per_cm": 1577, "normal_intensity_km_per_mol": {"r²SCAN+rVV10": 0.1, "rev-vdW-DF2": 0.4, "PBEsol": 0.5}, "bond_Å": {"r²SCAN+rVV10": 1.487, "rev-vdW-DF2": 1.498, "PBEsol": 1.502}, "force_constant_eV_per_Å2": 16.4}, {"assignment": "Si–H stretch of SiH₃ on Si", "at": "Si231", "modes": 1, "harmonic_per_cm": {"r²SCAN+rVV10": 2157, "rev-vdW-DF2": 2089, "PBEsol": 2091}, "with_anharmonicity_per_cm": 2078, "harmonic_with_D_per_cm": 1544, "bond_Å": {"r²SCAN+rVV10": 1.495, "rev-vdW-DF2": 1.506, "PBEsol": 1.509}, "force_constant_eV_per_Å2": 15.7}, {"assignment": "bend of CH on three Si", "at": "C42", "modes": 2, "harmonic_per_cm": {"r²SCAN+rVV10": 958, "rev-vdW-DF2": 939, "PBEsol": 920}, "range_per_cm": [955, 962], "normal_intensity_km_per_mol": {"r²SCAN+rVV10": 0.8, "rev-vdW-DF2": 0.1, "PBEsol": 0.2}}, {"assignment": "antisymmetric deformation of SiH₃ on Si", "at": "Si231", "modes": 2, "harmonic_per_cm": {"r²SCAN+rVV10": 946, "rev-vdW-DF2": 912, "PBEsol": 891}, "harmonic_with_D_per_cm": 678}, {"assignment": "umbrella of SiH₃ on Si", "at": "Si231", "modes": 1, "harmonic_per_cm": {"r²SCAN+rVV10": 892, "rev-vdW-DF2": 862, "PBEsol": 834}, "harmonic_with_D_per_cm": 666}], "strongest_left_out_for_their_coupling": ["antisymmetric Si–C stretch of CH on three Si", "Si–Si stretch of SiH₃ on Si", "rock of SiH₃ on Si", "symmetric Si–C stretch of CH on three Si"], "positions_Å": "Si19 6.15 8.86 11.30; C42 4.61 6.21 9.33; Si231 6.15 6.89 12.63; H232 4.59 6.19 10.42; H233 6.18 7.47 14.01; H234 4.94 6.02 12.57; H235 7.32 5.98 12.53"}, "difference_spectrum": {"about": "r²SCAN+rVV10's harmonic spectrum of the moving groups alone, after the step less before, for a field along the normal, with Gaussian lines 20 cm⁻¹ wide at half height. These are its largest peaks above 1030 cm⁻¹ that come from the bands given, each as the km/mol of one line of the same height. A band that only shifts makes a loss beside a gain, though one of the two can be too low or too weak to be listed. Gases aren't included. Nor are any groups that were held, whose intensities can change by as much or more, as an adsorbate screens or turns them.", "peaks": [{"per_cm": 2157, "mostly": "Si–H stretch of SiH₃ on Si"}]}, "notes": ["Every method's normal intensities after the step are multiplied by 1.07, a factor from the cell's shape and PBEsol's permittivity, since the dipole correction is too strong in so wide a cell.", "No bands were calculated before the step, where the reacting site has only bare atoms."], "run_times": ["r²SCAN+rVV10 relaxation in VASP, after a rough warm-up in PBEsol (235 atoms): 2,234 s on 32 vCPUs (AMD EPYC).", "r²SCAN+rVV10 force constants and dipole derivatives by finite differences in VASP, after a rough warm-up in PBEsol, 2 runs (235 atoms): 10,917 to 16,636 s each on 32 vCPUs (AMD EPYC).", "r²SCAN+rVV10 forces in two fields along the normal in VASP, after a rough warm-up in PBEsol (235 atoms): 2,349 s on 32 vCPUs (AMD EPYC).", "rev-vdW-DF2 relaxation in VASP, after a rough warm-up in PBEsol (235 atoms): 1,120 s on 32 vCPUs (AMD EPYC).", "rev-vdW-DF2 force constants and dipole derivatives by finite differences in VASP, after a rough warm-up in PBEsol (235 atoms): 9,768 s on 32 vCPUs (AMD EPYC).", "rev-vdW-DF2 forces in two fields along the normal in VASP, after a rough warm-up in PBEsol (235 atoms): 715 s on 32 vCPUs (AMD EPYC).", "PBEsol relaxation in VASP, after a rough warm-up in PBEsol (235 atoms): 1,211 s on 16 vCPUs (Intel Xeon).", "PBEsol force constants and dipole derivatives by finite differences in VASP, after a rough warm-up in PBEsol (235 atoms): 11,296 s on 16 vCPUs (AMD EPYC).", "PBEsol Born charges by perturbation theory in VASP, after a rough warm-up in PBEsol (235 atoms): 3,633 s on 16 vCPUs (AMD EPYC).", "PBEsol forces in two fields along the normal in VASP, after a rough warm-up in PBEsol (235 atoms): 989 s on 16 vCPUs (AMD EPYC)."]}